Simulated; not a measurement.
{"step": "Al(N(CH3)2)2(EtCp)* → Al(N(CH3)2)2* + (EtCp)*", "abbreviations": {"EtCp": "ethylcyclopentadienyl, C7H9"}, "face": "RuAl(100)", "about": "Part of a network of reactions for the thermal atomic layer deposition of RuAl on itself. The slab was cut from the crystal at rev-vdW-DF2's lattice (a = 2.993 Å), and is 8.8 Å thick, with its lowest 57% of atoms held and Al outermost. In rev-vdW-DF2 it had the lowest surface energy of 8 endings of 5 low-index faces that aren't polar, each in its smallest cell, at chemical potentials midway between those of the film's equilibria with its two neighbouring solids. In rev-vdW-DF2's tests of this slab with Cl, CO and an adatom, a finer k-mesh than the energies' moved an energy of adsorption by up to 0.02 eV (0.9%), a wider cell (where the site was the same) by 0.02 eV (0.9%), and more held layers by 0.02 eV (1.2%), where the percentages are of those energies' mean size.", "method": "Plane-wave PAW DFT in our DFT code. rev-vdW-DF2 made the structures and vibrations, from starts that learned potentials proposed, and r²SCAN+rVV10, optB88-vdW and RPBE are single points on those structures. optB88-vdW is close kin to rev-vdW-DF2, so their agreement shows little, and RPBE has no dispersion, so it binds large fragments too weakly. A star marks what is adsorbed. Each fragment is alone in its cell on a clean face, where a film that grows is crowded and rough. Energies are electronic, with no zero-point energy unless they say so. The slab is Al72Ru54, with its lowest 72 atoms held, in a cell of 1.61 nm² by 27.5 Å, with a dipole correction. Its k-mesh is 2×2 shifted for structures and 3×3 for energies, which are extrapolated from a Gaussian smearing of 0.2 eV. Each energy had a search for lower electronic states. rev-vdW-DF2's also tested for a magnet, and the other methods have spin only where it found one. Wavenumbers are with the slab held still, so by the reduced mass the stretch of a bond to one of its atoms is too low, by up to about half where that atom is much the lighter. Reactants and products are each at their lowest found, and apart, from runs that aren't among those timed here. Free molecules and solids were relaxed in rev-vdW-DF2 too, in cells and meshes of their own, and each method has one cutoff for them and the slab. Atoms count as bonded within 1.22 times the sum of their covalent radii plus 0.1 Å, and hollows of different stacking aren't told apart.", "search": "The learned potential PET-MAD began 32 scans, and refined the lowest, which it also tried at 24 other places. Another learned potential climbed from 32 copies of the lowest tops. DFT tried 3 of the lowest paths, and a lower one may exist. Moves between sites and conformers are taken to be faster than the step. One calculator jumped between all these structures, which is the likely cause of any warning on its trajectory's energy.", "known_errors": ["Against 15 barriers of small molecules on Ru, Rh, Ir and NiAl, derived from measurements (three are those of functionals that match molecular beams, one of them RPBE), the mean absolute error was 0.41 eV (46% of the mean size) in rev-vdW-DF2, 0.50 (55%) in r²SCAN+rVV10, 0.35 (39%) in optB88-vdW and 0.16 (18%) in RPBE. On average rev-vdW-DF2 put the 7 from the gas 0.56 eV (77%) too low, the 5 splittings on the surface 0.29 eV (31%) too low and the 3 recombinations 0.28 eV (22%) too high. In rev-vdW-DF2, 29 differences between them of over 0.2 eV (0.87 on average) were 58% off, and 86% had the right sign. So rev-vdW-DF2 missed our pass mark (0.2 eV and 25%, with differences under 50% off and 85% right in sign). RPBE met it. Trends between faces are barely tested. No measured case had a halogen, a precursor or a large ligand, or was on Mo or a silicide.", "In all 26 whole reactions that were checked against tabulated enthalpies (of metal halides, carbonyls and RuO₄), all four methods put the way from the gaseous precursor to the film too far uphill, by a mean 1.6 to 1.9 eV a molecule (47% to 57% of the mean size). Their spread doesn't show this error, and how it's shared among the steps is unknown.", "A random 162 steps were searched again on PET-MAD alone, about three times as hard and from another seed. In rev-vdW-DF2 its top was over 0.1 eV lower (about 14% of a typical barrier) in 24, and that much higher in 11. Only 10 of the lower ones were converged saddles that lead to the products, and those were at most 0.5 eV lower.", "As a test of the program alone, VASP made r²SCAN+rVV10 single points on the same structures for 1099 steps of smaller fragments without spin. Its barriers differed from our DFT code's by a mean 0.004 eV (0.6% of their mean size), and by at most 0.03."], "outcome": "The top is a saddle that was converged on DFT's forces, with a negative curvature along its mode. DFT relaxations from its two sides gave the structures before and after it. Those could stop at 0.05 eV/Å, so either may be a shelf and no true minimum.", "top_above_the_reactants_eV": {"rev-vdW-DF2": 0.52, "r²SCAN+rVV10": 0.63, "optB88-vdW": 0.55, "RPBE": 0.35, "range": "0.28 eV, 55% of their mean size (0.11 eV without RPBE)"}, "top_above_the_free_molecule_eV": {"rev-vdW-DF2": -2.76, "r²SCAN+rVV10": -2.65, "optB88-vdW": -2.82, "RPBE": -0.61, "range": "2.21 eV, 100% of their mean size (0.17 eV without RPBE)", "signs": "agree"}, "reaction_energy_eV": {"rev-vdW-DF2": 0.21, "r²SCAN+rVV10": 0.28, "optB88-vdW": 0.24, "RPBE": -0.29, "range": "0.57 eV, 224% of their mean size (0.07 eV without RPBE)", "signs": "differ, but only by RPBE's"}, "rates": {"about": "By transition-state theory, at kT/h over the highest in free energy of the top and the two sides, with no tunnelling, diffusion or count of equivalent paths. Where two fragments meet, a constant is per site, and is to be multiplied by both coverages. The adsorbate's atoms vibrate harmonically on a rigid slab, with imaginary modes and those under 50 cm⁻¹ raised to that, which understates the entropy of what is loosely bound.", "°C": [200, 300, 400], "forward": {"rev-vdW-DF2_zero_point_change_to_the_top_eV": -0.04, "rev-vdW-DF2_prefactor_over_the_top_at_300_°C_per_s": "4.9e+13", "log10_rate_constant_per_s": {"rev-vdW-DF2": [8.4, 9.4, 10.1], "r²SCAN+rVV10": [7.3, 8.5, 9.4], "optB88-vdW": [8.2, 9.2, 10.0], "RPBE": [10.3, 11.0, 11.5], "range": [3.0, 2.5, 2.1], "range_without_RPBE": [1.1, 0.9, 0.7]}}, "backward": {"rev-vdW-DF2_zero_point_change_to_the_top_eV": -0.05, "rev-vdW-DF2_prefactor_over_the_top_at_300_°C_per_s": "6.8e+11", "log10_rate_constant_per_s": {"rev-vdW-DF2": [9.1, 9.6, 9.9], "r²SCAN+rVV10": [8.7, 9.3, 9.7], "optB88-vdW": [9.1, 9.6, 9.9], "RPBE": [5.6, 6.7, 7.5], "range": [3.5, 2.9, 2.4], "range_without_RPBE": [0.4, 0.3, 0.2]}}, "from_the_gas": {"about": "Of an ideal gas that is trapped at every collision, and then either leaves or takes this step, on 15 sites a nm².", "collisions_per_site_and_s_at_10_Pa": [5600.0, 5100.0, 4700.0], "log10_chance_per_collision": {"rev-vdW-DF2": [0.0, 0.0, 0.0], "r²SCAN+rVV10": [0.0, 0.0, 0.0], "optB88-vdW": [0.0, 0.0, 0.0], "RPBE": [-1.7, -2.8, -3.5], "range": [1.7, 2.8, 3.5], "range_without_RPBE": [0.0, 0.0, 0.0]}}}, "in_rev-vdW-DF2": {"apart": {"Al(N(CH3)2)2(EtCp)*": "Al to 3 Al and 1 Ru; C to 1 Al (×3); N to 1 Al (×2)", "Al(N(CH3)2)2*": "Al to 4 Al and 1 Ru; N to 1 Al (×2)", "(EtCp)*": "C to 1 Al"}, "along_the_path": {"before": {"eV_against_the_top_on_the_structures_mesh": -0.48, "parting_Al1–C14_Å": 2.36, "bonded": "Al to 3 Al and 1 Ru; C to 1 Al (×3); N to 1 Al (×2)"}, "top": {"eV_against_the_top_on_the_structures_mesh": 0.0, "parting_Al1–C14_Å": 3.32, "bonded": "Al to 4 Al and 1 Ru; C to 1 Al (×2); N to 1 Al (×2)"}, "after": {"eV_against_the_top_on_the_structures_mesh": -0.28, "parting_Al1–C14_Å": 4.11, "bonded": "Al to 4 Al and 1 Ru; C to 1 Al; N to 1 Al (×2)"}}, "at_the_top": {"bonds_to_the_slab_Å": {"Al1–Ru(s)": [2.47], "Al1–Al(s)": [2.53, 2.64, 2.65, 2.94], "C10–Al(s)": [2.28], "C12–Al(s)": [2.22], "N22–Al(s)": [2.14], "N31–Al(s)": [2.13]}, "own_bonds_Å": {"C2–C6": 1.53, "C6–C9": 1.5, "C9–C10": 1.43, "C10–C12": 1.5, "C12–C14": 1.48, "C9–C16": 1.4, "C14–C16": 1.44, "Al1–N22": 1.94, "C18–N22": 1.47, "N22–C23": 1.47, "Al1–N31": 1.94, "C27–N31": 1.48, "N31–C32": 1.48}, "bader_charge_e": -1.42, "bader_charges_e": {"Al1": 1.64, "C2": 0.02, "C6": 0.05, "C9": -0.05, "C10": -0.39, "C12": -0.44, "C14": -0.22, "C16": -0.14, "C18": 0.3, "N22": -1.49, "C23": 0.3, "C27": 0.3, "N31": -1.49, "C32": 0.3}, "work_function_eV": {"clean": 3.39, "with_it": 2.86}, "d_band_centre_of_the_bonded_atoms_when_clean_eV": -1.23, "largest_move_of_a_slab_atom_Å": 0.31, "wavenumbers_cm-1": "202i 64 79 88 95 100 112 123 129 140 144 161 181 196 197 206 234 237 243 250 260 279 280 302 318 353 375 401 405 429 506 513 543 561 582 605 683 685 732 769 827 897 899 903 912 964 982 1020 1023 1034 1045 1052 1075 1076 1099 1108 1129 1133 1134 1192 1206 1209 1230 1242 1287 1302 1354 1367 1378 1380 1386 1403 1406 1409 1415 1431 1434 1436 1437 1443 1448 1449 1451 1460 2806 2868 2870 2880 2884 2906 2916 2921 2924 2928 2930 2957 2959 2962 2979 3007 3018 3023 3044 3090 3132", "structure_Å": "Al1 0.00 0.00 1.52; C2 -3.18 -5.81 3.50; H3 -3.14 -5.14 4.37; H4 -3.84 -6.65 3.75; H5 -3.66 -5.25 2.67; C6 -1.79 -6.30 3.10; H7 -1.35 -6.87 3.94; H8 -1.89 -7.04 2.28; C9 -0.82 -5.24 2.69; C10 0.52 -5.48 2.27; H11 1.05 -6.40 2.52; C12 1.25 -4.17 2.23; H13 2.18 -4.10 2.80; C14 0.21 -3.16 2.54; H15 0.44 -2.26 3.11; C16 -1.03 -3.85 2.75; H17 -1.96 -3.40 3.10; C18 -2.48 -0.67 3.01; H19 -2.44 -1.61 2.46; H20 -2.04 -0.82 4.02; H21 -3.54 -0.37 3.14; N22 -1.75 0.37 2.26; C23 -1.92 1.66 2.95; H24 -1.54 1.61 3.99; H25 -1.38 2.46 2.41; H26 -2.99 1.95 2.98; C27 1.95 1.61 2.94; H28 1.60 1.56 3.98; H29 3.02 1.90 2.95; H30 1.40 2.41 2.42; N31 1.77 0.32 2.25; C32 2.53 -0.70 2.99; H33 3.60 -0.41 3.03; H34 2.46 -1.67 2.47; H35 2.17 -0.82 4.02; Ru(s) -0.02 0.24 -0.93; Al(s) -2.27 0.32 0.19; Al(s) -0.01 2.49 -0.04; Al(s) 2.25 0.30 0.17; Al(s) -0.02 -2.12 0.13; Al(s) 0.02 -6.03 0.11; Al(s) 2.03 -3.98 0.16"}}, "notes": ["Whatever has over nine atoms other than H is in a wider cell than the rest. Each energy is taken against its own cell's clean slab.", "No barrier was sought between the gas and its adsorbed state."], "doubts": ["Some of these results are doubtful; see the notes after them."], "notes_on_the_results": {"doubts": ["Al(N(CH3)2)2(EtCp)* has a ring that lies on the slab, and holds its Al by only one carbon, so it's well on the way to splitting."]}, "run_times": ["a search for a fragment's poses with the learned potential PET-MAD (161 atoms): 1,819 s on 16 vCPUs (Intel Xeon).", "a search for a step's saddles with the learned potential PET-MAD (161 atoms): 3,207 s on 16 vCPUs (Intel Xeon).", "rev-vdW-DF2 search for a saddle and its ends in our DFT code, with the learned potential PET-MAD choosing the steps, 2 runs (161 atoms): 2,025 to 8,485 s each on 16 vCPUs (Intel Xeon).", "rev-vdW-DF2 relaxation of a slab in our DFT code (126 atoms): 84 s on 16 vCPUs (AMD EPYC).", "rev-vdW-DF2 single point on a slab in our DFT code, with a search for lower electronic states, 3 runs (126 to 161 atoms): 52 to 442 s each on 16 vCPUs (AMD EPYC).", "r²SCAN+rVV10 single point on a slab in our DFT code, with a search for lower electronic states, 2 runs (126 to 161 atoms): 325 to 384 s each on 16 vCPUs (AMD EPYC).", "optB88-vdW single point on a slab in our DFT code, with a search for lower electronic states, 2 runs (126 to 161 atoms): 91 to 92 s each on 16 vCPUs (AMD EPYC).", "RPBE single point on a slab in our DFT code, with a search for lower electronic states, 2 runs (126 to 161 atoms): 63 to 288 s each on 16 vCPUs (AMD EPYC, Intel Xeon).", "searches for saddles and their ends with a learned potential, and not DFT (161 atoms): 27 s on one shared H100.", "rev-vdW-DF2 force constants of an adsorbate by finite differences in our DFT code, 6 runs (161 atoms): 854 to 3,454 s each on 16 vCPUs (AMD EPYC, Intel Xeon)."]}